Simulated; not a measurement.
{"formula": "FeIr2Cu", "space_group": "C2/m", "property": "magnetocrystalline anisotropy and orbital moments", "method": {"name": "r²SCAN with spin–orbit coupling, in the projected form, by second variation, summed by tetrahedra", "program": "dft", "known_error": "On 20 ferromagnetic metals in our tests, given their measured structures and orders, it had the measured easy direction for 16 and the anisotropy constant within a factor of two for 10, but another order can reverse its sign. r²SCAN has no unique form for spins that can tilt. On 60 random magnets with small cells, in the DFT code but with smearing, older PAW data and coarser k-meshes, the spin–orbit part in its multicollinear form, which we trust less, differed from the projected form's by a median of 21%, and had the other sign for 6. In the projected form, second variation came within 10% of self-consistent runs for 56 of the 58 of those that had both."}, "notes": ["In the calculated order, spins are parallel out to 4.48 Å, and opposed in all of the Fe–Fe pairs at 4.68 Å and in 2/3 at 5.40 Å. The real crystal's pattern can be another.", "With so heavy an element, second variation can be a third off a self-consistent result.", "The anisotropy is for 0 K, and includes the dipolar energy. We haven't tested the orbital moments against measurements.", "The remaining notes are on the crystal's structure and ground state.", "r²SCAN puts the magnetic metals Cr, Fe and Co too low in energy beside many of their compounds, so one that has been made can seem unstable, most of all where that element is among its competing phases.", "r²SCAN can give a metal moments that are too large, or that the real one lacks, and can choose the wrong order."], "values": {"anisotropy_constant_MJ_per_m3": 2.07, "anisotropy_energy_meV_per_magnetic_atom": 0.69, "easy_axis": "b", "hard_axis": "[−0.11 0 1]", "direction_is_clear_of_the_k_point_error": true, "orbital_moments_μB": {"spins along b": {"Fe": 0.09, "Ir": 0.015}, "spins along [1 0 0.69]": {"Fe": 0.082, "Ir": 0.008}}}, "structure": {"cell": {"a": 8.552, "b": 2.703, "c": 4.676, "beta": 100.63}, "sites": [["Fe", "2a", 0, 0, 0], ["Ir", "4i", 0.2532, 0, 0.7494], ["Cu", "2d", 0, 0.5, 0.5]], "relaxed_in": "r²SCAN", "starting_structure": "a calculated one from the Alexandria database"}, "ground_state": {"method": "r²SCAN", "program": "dft", "energy_above_hull_meV_per_atom": 73, "magnetic_order": "antiferromagnetic"}, "notes_on_the_results": {"notes": ["Spin–orbit coupling is added to the collinear state by second variation. In r²SCAN the spin moments within atomic spheres are Fe ±3.23, Ir ±0.23 μB.", "The easiest direction is b. Spins along [1 0 0.69] cost 0.69 meV per magnetic atom more, and along [−0.11 0 1], the hardest, 3.63. The barrier between the first two is K = 2.07 MJ/m³, to within about 0.22 from the k-points and how they are summed.", "In meV per magnetic atom, the energy along [1 0 0.69] less that along b is made of +0.48 from spin–orbit coupling in second variation with smearing, +0.15 from removing the smearing and +0.06 from the dipolar fields between the atoms (without a sample's shape). Half the change in each element's spin–orbit energy is Fe +0.56, Ir +0.03, Cu −0.11. That splits what two elements cause together equally between them, and would add up to the first part if second order were exact.", "Orbital moments are means over a site's atoms, projected on orthogonalised (Löwdin) atomic orbitals, in second variation, and positive where parallel to the atom's spin.", "The dipolar part is summed over the spin density of the run without spin–orbit coupling. It leaves out each atom's field on itself, taking an atom to be all the points that lie nearest to it.", "In its projected form, r²SCAN sees the spin density only along the direction that is being tested, so a tilt of the spins away from that direction has no exchange field.", "The finest k-mesh has 11,664 points. The directions' energies are summed on it by tetrahedra, which have no smearing but converge more slowly with the k-mesh. The density, the spin and orbital moments and the elements' shares have a Gaussian smearing of 0.1 eV. The PAW data and the cutoff, of 627 eV, are the defaults of the DFT code."]}, "run_times": {"this_property": ["r²SCAN single point (8 atoms, 432 k-points, spin-polarised): 42 s on 8 vCPUs (Intel Xeon).", "NumPy and SciPy, dipolar sum over the spin density: 4 s on 8 vCPUs (Intel Xeon).", "r²SCAN single point with force-theorem magnetic anisotropy, continued from the converged state, 2 runs (8 atoms, 432 k-points, spin-polarised): 9.5 min (3,456-point k-mesh for the non-self-consistent bands) and 23 min (11,664-point k-mesh for the non-self-consistent bands) on 8 vCPUs (Intel Xeon).", "Together these used 4.4 vCPU-hours."]}}